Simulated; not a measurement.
{"formula": "LaAuGa3", "space_group": "I4mm", "property": "orbital make-up of the electronic states", "method": {"name": "r²SCAN, with Löwdin's projections of the states", "program": "our DFT code", "known_error": "In our tests on 61 crystals, our DFT code and VASP agreed within 0.05 eV on a centre and 1 point on a share nine times in ten, but another choice of orbitals often changes a share by 10 to 60% of itself, and typically moves a centre by 0.1 eV, or by 0.3 for an early metal's d and 0.7 for a metal's p."}, "notes": ["Our DFT code projects the states on free atoms' orbitals, made orthogonal by Löwdin's method, and our own script averages over energy, so counts and shares are approximate.", "A shell's centre is the mean energy of the middle 80% of its filled states, over all its element's atoms, and its marks are the means around their 10% and 90% points. Its count includes its share of the bonds, so a formally empty shell has one too.", "Energies are from the Fermi level, and states are counted down to −12 eV, or −17 for La 5d, Ga 4s and Ga 4p. A shell may have gaps between its marks, so its centre is a mean and needn't be a level. Weight in a distant band can pull a mark far out, and the centre too.", "Densities of states are of both spins, and are converged to about 5%, except beside narrow peaks and in dips. Those at the Fermi level are averaged over about 0.1 eV, so beside a steep edge they take in its tail.", "The rest of the states lies in shells that aren't named, such as most elements' outer s, or in no orbital, as between the atoms. Most metals' empty p shells aren't projected on, so their neighbours' counts and shares take in part of that weight.", "The d shell of La is wide enough to take in part of the neighbours' states, so its weight in the filled states and at the Fermi level can be too high.", "The f shell of La is empty in the free atom, so its count is mixed in from other states, and its weight in the filled states and at the Fermi level depends much on the projection.", "These states are calculated without spin–orbit coupling, which would split Au 5d."], "caution": "The crystal's structure or ground state is in some doubt; see the notes after the results.", "values": {"filled_shells": {"La 5d": {"electrons_per_atom": 2.1, "centre_eV": -2.49, "lower_mark_eV": -7.2, "upper_mark_eV": -0.4}, "La 4f": {"electrons_per_atom": 0.2, "centre_eV": -1.65, "lower_mark_eV": -5.3, "upper_mark_eV": -0.2}, "Au 5d": {"electrons_per_atom": 9.5, "centre_eV": -5.48, "lower_mark_eV": -6.6, "upper_mark_eV": -4.1}, "Ga 4s": {"electrons_per_atom": 1.1, "centre_eV": -6.58, "lower_mark_eV": -9.7, "upper_mark_eV": -2.2}, "Ga 4p": {"electrons_per_atom": 2.1, "centre_eV": -3.34, "lower_mark_eV": -7.9, "upper_mark_eV": -0.7}}, "states_at_the_fermi_level_per_eV_per_atom": 0.26, "mean_states_per_eV_per_atom_in_ranges_from_the_fermi_level": {"−1.5 to 0 eV": 0.44, "−0.3 to 0 eV": 0.33, "0 to 0.3 eV": 0.24, "0 to 1.5 eV": 0.34}, "shares_at_the_fermi_level_percent": {"Ga 4p": 43, "La 5d": 31, "Ga 4s": 9, "La 4f": 6, "Au 5d": 4, "the rest": 7}, "states_at_the_fermi_level_per_eV_per_atom_of_its_element": {"La 5d": 0.4, "La 4f": 0.077, "Au 5d": 0.056, "Ga 4s": 0.041, "Ga 4p": 0.19}}, "structure": {"cell": {"a": 4.38, "c": 10.706}, "sites": [["La", "2a", 0, 0, 0], ["Au", "2a", 0, 0, 0.3616], ["Ga", "2a", 0, 0, 0.5962], ["Ga", "4b", 0, 0.5, 0.2365]], "relaxed_in": "r²SCAN", "starting_structure": "a calculated one from the Alexandria database"}, "ground_state": {"method": "r²SCAN", "program": "our DFT code", "energy_above_hull_meV_per_atom": 0, "magnetic_order": "none"}, "notes_on_the_results": {"notes": ["Within 1.5 eV of the Fermi level the density of states, per eV and atom and averaged over about 0.1 eV, is highest (0.70) at the lower end of that range. Within 1.5 eV of the Fermi level it is lowest (0.23) at +0.20 eV.", "The remaining notes are on the crystal's structure and ground state.", "Learned potentials relaxed some other structures of this formula and put them higher, and DFT didn't calculate them, so one may still be lower."]}, "run_times": {"this_property": ["Our DFT code, r²SCAN single point with density of states (5 atoms, 9×9×9 k-mesh, 16×16×16 k-mesh for the density of states): 59 s on 4 vCPUs (AMD EPYC)."]}}